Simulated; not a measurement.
{"formula": "Mn2HfSe6", "space_group": "C2/m", "property": "altermagnetism and spin splitting", "method": {"name": "r²SCAN+rVV10", "program": "dft", "known_error": "Its classing of a given order agreed with a second analysis for all 137 antiferromagnets in our tests, so it is as sure as the calculated order and structure."}, "notes": ["The values leave out spin–orbit coupling.", "The remaining notes are on the crystal's structure and ground state.", "r²SCAN+rVV10 can choose the wrong magnetic order, or give one to a crystal that really has none."], "caution": "The crystal's structure or ground state is in some doubt; see the notes after the results.", "values": {"is_altermagnet": false, "largest_spin_moment_within_a_sphere_μB": 3.24}, "structure": {"cell": {"a": 13.764, "b": 3.631, "c": 8.472, "beta": 106.5}, "sites": [["Mn", "4i", 0.332, 0, 0.6701], ["Hf", "2a", 0, 0, 0], ["Se", "4i", 0.1503, 0, 0.521], ["Se", "4i", 0.1987, 0, 0.1457], ["Se", "4i", 0.478, 0, 0.2144]], "relaxed_in": "r²SCAN+rVV10", "starting_structure": "a calculated one from the Alexandria database"}, "ground_state": {"method": "r²SCAN+rVV10", "program": "dft", "energy_above_hull_meV_per_atom": 26, "magnetic_order": "antiferromagnetic"}, "notes_on_the_results": {"notes": ["In the calculated order, spins are parallel out to 6.10 Å, and opposed in all of the Mn–Mn pairs at 6.16 Å and in none at 6.27 Å. The real crystal's pattern can be another.", "It isn't an altermagnet, since a translation takes one spin's atoms to the other's, which makes the two spins' bands the same at every k-point. None of the orders that were searched is one.", "The remaining notes are on the crystal's structure and ground state.", "The ground state's band edges weren't searched for again with spin–orbit coupling, so its gap with that may be too wide.", "Calculated moments can open a gap as narrow as this crystal's in one that is really a metal, as r²SCAN's do in TaSe₂, though a real gap may also be wider."]}}